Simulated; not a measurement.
{"formula": "LaAlSe3", "space_group": "C2/m", "property": "refractive index and optical absorption", "method": {"name": "r²SCAN+rVV10 by independent particles, moved to HSE06's gap, without excitons, local fields, phonons or spin–orbit coupling", "program": "dft", "known_error": "In our tests on 54 crystals with direct gaps over 1.2 eV, it missed the refractive index measured below the gap by 3% on average, while Abbe numbers were about a quarter too high, and absorption near the edge was often only half the measured."}, "notes": ["r²SCAN+rVV10 misplaces the f levels of La, so the transitions from or to them are unreliable.", "The onsets share the error of HSE06's gap. In our tests on 150 semiconductors to which it gave 1 to 4 eV, HSE06 missed the measured gap by 0.3 eV on average, and was up to about 1 eV too narrow in ionic ones.", "The remaining notes are on the crystal's structure and ground state.", "The gap in r²SCAN+rVV10 is typically 20 to 30% too narrow, by our tests."], "values": {"refractive_index_at_long_wavelengths": 2.59, "electronic_permittivity": 6.71, "refractive_index_at_589_nm": 2.79, "refractive_index_at_589_nm_by_polarisation": {"at 36° from a": 2.72, "along b": 2.82, "at 36° from c": 2.82}, "birefringence_at_long_wavelengths": 0.084, "birefringence_at_589_nm": 0.096, "abbe_number": null, "onset_of_direct_absorption_at_1_per_μm_eV": 2.9, "onset_above_band_gap_eV": 0.98, "onset_of_direct_absorption_at_10_per_μm_eV": 3.36, "direct_absorption_at_589_nm_per_μm": 0, "efficiency_of_an_ideal_solar_cell_0.5_μm_thick_by_direct_absorption_percent": 4.9}, "structure": {"cell": {"a": 12.693, "b": 9.212, "c": 4.483, "beta": 90.7}, "sites": [["La", "4i", 0.2293, 0, 0.755], ["Al", "4g", 0, 0.3173, 0], ["Se", "4i", 0.3974, 0, 0.2526], ["Se", "8j", 0.1376, 0.1969, 0.2521]], "relaxed_in": "r²SCAN+rVV10", "starting_structure": "a calculated one from the Alexandria database"}, "ground_state": {"method": "r²SCAN+rVV10", "program": "dft", "energy_above_hull_meV_per_atom": 61, "magnetic_order": "none"}, "notes_on_the_results": {"notes": ["Every transition is moved up by 0.41 eV, which makes the least direct gap 2.14 eV, as in HSE06. The band gap in HSE06 is 1.92 eV, and without phonons nothing is absorbed between the two.", "The transition across r²SCAN+rVV10's least direct gap, at Γ, is forbidden or nearly so: its Kane energy 2|p|²/m is under 0.01 eV. The first transition at that point whose mean Kane energy is 1 eV or more lies 1.26 eV higher.", "Direct absorption that is under 1 per μm, but can still matter in a thick piece, begins at the least direct gap of 2.14 eV.", "Some polarisation reaches 1 per μm at 2.84 eV, and at 2.98 eV all of them do, a spread of 0.14 eV. The first polarisation lies along b and the last at 31° from a, 90° apart.", "Up to 9 eV, the mean ε₂, smoothed by 0.1 eV, has a peak of 13 at 5.8 eV.", "The mean index rises by 0.1820 from 656 to 486 nm, for an Abbe number of 9.8, which doesn't count, since the crystal absorbs at or near those wavelengths.", "Sunlight (AM1.5G) offers 16.5 mA/cm² above the band gap of 1.92 eV, of which a film 500 nm thick on a mirror, with no reflection at its front, absorbs 3.4 by direct transitions. With only the radiative loss of a perfect absorber with that gap, a film's efficiency would be 4.9%."]}, "run_times": {"this_property": ["HSE06 single point with band energies (10 atoms, 36 k-points, bands at 4 k-points): 30 s on 16 vCPUs (AMD EPYC).", "r²SCAN+rVV10 single point with independent-particle optics, 2 runs (10 atoms, 75 k-points): 28 s (1 k-point for the optics, 43 empty bands) and 6.3 min (72 empty bands, k·p interpolation between the k-points) on 4 vCPUs (AMD EPYC).", "Together these used 35 vCPU-minutes."]}}